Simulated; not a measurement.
{"formula": "Pt", "space_group": "Fm-3m", "property": "phonon spectrum", "method": {"name": "harmonic phonons by finite displacements in r²SCAN", "program": "The DFT code for the forces and phonopy 4.13 for the interpolation, with our own scripts for the force constants and sums", "known_error": "In our tests on crystals that r²SCAN makes metals without moments, the entropy at 298 K was typically 2% from the measured one and at worst 13% too low (13 crystals), the highest optical frequency at Γ, without any longitudinal shift, typically 4% and at worst 14% (14), and the zone's boundary wasn't tested."}, "notes": ["The force constants are from frozen waves at 11 distinct wavevectors, on a superlattice that is at least 13 Å across.", "The electrons are smeared by 0.15 eV, which weakens any anomaly that comes from the Fermi surface.", "The sums over the modes are given whether or not the crystal survives to each temperature, and leave out anharmonicity, thermal expansion and the electrons' part.", "The k-points can move a metal's low modes far: in our tests a denser mesh raised one by half in one metal, and made a large imaginary one real in another.", "An instability that the Fermi surface causes between the calculated wavevectors could be missed, as could a weak one to a uniform strain.", "The Debye temperature is that of a Debye spectrum with the same mean frequency, and can lie far from the usual one, which rests on the sound waves.", "The dispersion's lines are in the reciprocal axes of the conventional cell, and run from Γ up to the wave that doubles the primitive cell. A point with * is interpolated, which is least sure for the lowest branches, and can make a real mode imaginary.", "The values leave out spin–orbit coupling."], "caution": "The crystal's structure or ground state is in some doubt; see the notes after the results.", "structure": {"cell": {"a": 3.94}, "sites": [["Pt", "4a", 0, 0, 0]], "relaxed_in": "r²SCAN", "starting_structure": "a measured one from the Crystallography Open Database"}, "values": {"has_imaginary_modes": false, "highest_frequency_cm-1": 192, "frequencies_at_zone_boundary_cm-1": {"L": [93, 93, 192], "X": [126, 126, 188]}, "dispersion_cm-1": {"(ζ, 0, 0)": {"ζ = 0": [0, 0, 0], "ζ = 1/4*": [34, 34, 75], "ζ = 1/2": [75, 75, 133], "ζ = 3/4*": [111, 111, 173], "ζ = 1": [126, 126, 188]}, "(ζ, ζ, 0)": {"ζ = 0": [0, 0, 0], "ζ = 1/4": [33, 45, 109], "ζ = 1/2": [71, 108, 162], "ζ = 3/4": [114, 140, 167], "ζ = 1": [126, 126, 188]}, "(ζ, ζ, ζ)": {"ζ = 0": [0, 0, 0], "ζ = 1/8*": [24, 24, 69], "ζ = 1/4*": [54, 54, 130], "ζ = 3/8*": [82, 82, 175], "ζ = 1/2": [93, 93, 192]}}, "density_of_states": {"bin_width_cm-1": 10, "percent_of_modes": [0, 0, 1, 2, 2, 3, 4, 5, 7, 13, 11, 8, 7, 5, 4, 4, 10, 10, 3, 0]}, "mean_frequency_cm-1": 117, "debye_temperature_of_the_mean_frequency_K": 224, "widest_gap_cm-1": 0, "zero_point_energy_meV_per_atom": 21.7, "vibrational_free_energy_meV_per_atom": {"50 K": 21, "100 K": 15, "200 K": -11, "298 K": -49, "600 K": -209, "1000 K": -480}, "vibrational_entropy_J_per_K_mol_atoms": {"50 K": 6.0, "100 K": 16.8, "200 K": 32.0, "298 K": 41.5, "600 K": 58.7, "1000 K": 71.3}, "isochoric_heat_capacity_J_per_K_mol_atoms": {"50 K": 11.2, "100 K": 19.6, "200 K": 23.4, "298 K": 24.2, "600 K": 24.8, "1000 K": 24.9}, "isochoric_specific_heat_at_298_K_J_per_g_K": 0.124, "mean_on_site_force_constant_N_per_m": {"Pt": 176}, "rms_displacement_along_one_axis_at_298_K_Å": {"Pt": 0.075}, "rms_displacement_along_one_axis_at_0_K_Å": {"Pt": 0.03}}, "measured": ["The measured heat capacity is 25.9 J/(K·mol of atoms), at 298 K (quoted by the CRC Handbook of Chemistry and Physics, 2000).", "The measured standard entropy is 41.6 J/(K·mol of atoms), at 298 K (quoted by the CRC Handbook of Chemistry and Physics, 2000).", "A measured heat capacity is at constant pressure, and so tends to lie above one at constant volume. It also includes any share of the spins and of the conduction electrons.", "A measured entropy includes any share of the spins and of the conduction electrons, and what expansion adds, which a value at a fixed volume leaves out.", "Measured: Debye temperature 240 K (low-temperature value).", "Measured: Debye temperature 240 K (compiled low-temperature limit).", "Measured: Debye temperature 233 K (calorimetric).", "Measured: heat capacity 25.9 J/(mol K) (fcc, 298 K).", "Measured: heat capacity 25.4 J/(mol K) (300 K).", "Measured: heat capacity 25.4 J/(mol K), or 25.4 J/(K·mol of atoms) (300 K).", "Measured: standard entropy 41.63 J/(mol K) (298.15 K).", "Measured: standard entropy 41.63 J/(mol K) (fcc, 298 K).", "Measured: standard entropy 9.95 cal/(mol K) (Ag type (fcc), 298 K)."], "ground_state": {"method": "r²SCAN", "program": "dft", "energy_above_hull_meV_per_atom": 0, "magnetic_order": "none"}, "notes_on_the_results": {"notes": ["The zone's boundary is listed only where a wave doubles the cell. The softest mode there moves the atoms mostly across the wavevector.", "The spectrum has no gap wider than 6 cm⁻¹.", "The remaining notes are on the crystal's structure and ground state.", "Learned potentials relaxed some other structures of this formula and put them higher, and DFT didn't calculate them, so one may still be lower."]}, "run_times": {"this_property": ["r²SCAN single point, 3 runs (1 atom, 24×24×24 k-mesh): 2 to 3 s each on 4 vCPUs (AMD EPYC), summing to 8 s.", "r²SCAN single point, 10 runs: from 9 s (2 atoms, 6,912 k-points) to 66 s (8 atoms, 1,728 k-points) on 16 vCPUs (AMD EPYC), summing to 6.3 min.", "phonopy, phonon spectrum and thermal properties from given force constants (1 atom): 3 s on 4 vCPUs (Intel Xeon).", "phonopy, phonon density of states from given force constants (1 atom): 3 s on 4 vCPUs (Intel Xeon).", "phonopy, phonon dispersion from given force constants (1 atom): 3 s on 4 vCPUs (Intel Xeon).", "Together these used 1.7 vCPU-hours."]}}